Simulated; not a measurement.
{"material": "amorphous SiO₂/largely crystalline HfO₂ with an oxide layer of 50% Dy and 50% Ra, at 3.6×10¹⁴ cations/cm²", "family": "thinner and thicker dipole layers between amorphous silica and largely crystalline hafnia", "design": {"dopant": "Ra", "codopant": "Dy", "share": 50, "cations": 4}, "added_cations_1e14_per_cm2": {"Dy": 1.81, "Ra": 1.81}, "method": "Learned potentials made this structure. NEP89 quenched the two films, and PET-MAD relaxed them, and then, with every mass set to 25 u, melted the middle of the stack at 5000 K, held it at 3200 K for 4.5 ps, cooled it to 1400 K in 9 ps and then to 100 K, and relaxed it. r²SCAN in our DFT code at 500 eV (PAW, Γ point, dipole correction) then relaxed it for up to 12 steps, towards 0.12 eV/Å. Atoms tagged 0 stayed where the potentials put them, and those tagged 2 moved as one body. The undoped stacks' and crystalline oxides' values were calculated beforehand in our DFT code, with the same PAW files. A threshold shift is the vacuum step of a blank, which is the same stack with a layer of HfO₂, less this stack's. The learned potential is poor for open 4f shells, so it melted Y in place of Dy, and only the DFT relaxation tells the two apart. There Dy is trivalent, with its 4f electrons held in the core, so their levels are left out of the gap. The blank's layer has as many cations as this one. What HSE06 adds to the blank is taken from a blank with eight. No cell was tested for whether bonds still join the silica to the hafnia.", "check_against_measurements": "At this dose the method failed its check. With La, Al and Y, mean shifts from the blank were 0.165 V off, where predicting no shift gives 0.166, though the three came out in the measured order. From the stack with no layer, which wasn't the check's zero, they were 0.05 V off. The measured values were interpolated or scaled from other doses, and the other elements and quantities are unchecked at this one. Measured with Dy alone, in other stacks: about −0.25 V from a 1 nm cap, of which an unknown share reached the interface (Van Elshocht et al., Journal of Vacuum Science and Technology B 27, 209, 2009). No measured shift was compared for Ra.", "limits": "There is no silicon channel, gate metal or fixed charge, and the layer was put at the interface by hand. The potentials have no explicit long-range electrostatics. PET-MAD's energies favour large dipoles more than r²SCAN's do, so it probably exaggerates differences between layers. The slab's free faces can set its gap. The melt's height is fixed by an assumed volume for each oxide, which the added thickness mostly repeats.", "note": "This is one small glass. Its step scatters from glass to glass by 0.6 to 1.2 V, depending on the layer, so only the mean of many is a prediction. A state's shares are as our DFT code divides it among the atoms, and another division would give other shares.", "caution": "Some of these results are doubtful; see the notes after them.", "zero_of_the_shifts": "The blank only adds HfO₂ to HfO₂, which should shift nothing, yet its vacuum step lies 0.21 ± 0.05 V from that of the stack with no layer, for an unknown cause. So the zero of these shifts is unsure by about that much, and those from the blank were mostly more negative than the measured ones.", "threshold_shift_of_all_cells_V": {"mean": -0.518, "standard_error": 0.079, "cells": 128, "mean_from_the_stack_with_no_layer": -0.305}, "r2SCAN": {"vacuum_step_hafnia_less_silica_eV": -1.881, "slab_gap_eV": 3.625, "highest_filled_state_shares": {"Si": 0.04, "O": 0.93, "Hf": 0.0, "Ra": 0.03, "Dy": 0.0}, "lowest_empty_state_shares": {"Si": 0.0, "O": 0.4, "Hf": 0.6, "Ra": 0.0, "Dy": 0.0}, "threshold_shift_V": 0.322, "largest_force_left_eV_per_angstrom": 0.056, "dopants": {"Dy": {"effective_coordination_number": 6.1, "oxygen_bond_angstrom": 2.271, "share_of_its_oxygens_on_Si": 0.25, "share_of_its_oxygens_on_Hf": 0.75}, "Ra": {"effective_coordination_number": 6.14, "oxygen_bond_angstrom": 2.79, "share_of_its_oxygens_on_Si": 0.5, "share_of_its_oxygens_on_Hf": 0.79}}, "Si_O_Si_bridges": 41, "oxygens_on_one_Si": 14, "O_O_bonds": 0}, "structure_from_the_learned_potentials": {"cell_angstrom": [10.5, 10.5, 28.0], "elements": "Si O Si O Si O Si Si O O O Si O Si O O O Si O O O O Si O Si O O O O Si O O O O O O Si Si Si Si Si O O O O O Si O O O O O O O O O Si O O O Si Si O O O Si O Si O O Si Si O O Hf Hf O O Hf O Hf O O O O Hf Hf O Hf O Hf O O Hf O O O O O Hf O Hf O O O O Hf O O O O Hf O O Hf O O Hf Hf O O Hf O Hf Hf O Hf O O O Hf O O O Hf O O O O O O Hf Hf O Ra O O O O Dy Ra O Dy", "tags": "010100001111110111111101100110010010111010000111100000100001010011010010121221122121122112221112211121211111221211112211122212121221221222121222111111111", "positions_angstrom": [[3.743, 9.258, 7.241], [1.716, 4.349, 12.212], [0.996, 9.025, 6.399], [4.588, 2.17, 11.29], [5.669, 6.847, 7.407], [3.729, 0.395, 7.454], [1.188, 6.043, 6.08], [9.689, 3.949, 5.848], [8.401, 9.797, 15.636], [0.216, 0.737, 14.916], [9.995, 4.211, 14.682], [8.694, 1.571, 9.299], [1.623, 7.778, 10.477], [1.454, 3.695, 10.732], [6.398, 7.084, 8.832], [7.638, 5.51, 10.852], [5.314, 1.78, 13.892], [2.939, 4.924, 13.105], [0.363, 4.521, 9.855], [6.764, 3.328, 12.262], [4.303, 4.07, 13.064], [0.949, 2.183, 11.004], [3.985, 4.706, 6.201], [8.613, 1.922, 15.711], [5.262, 2.804, 12.653], [5.349, 4.508, 5.275], [6.988, 3.467, 7.109], [8.24, 3.002, 10.029], [0.45, 10.346, 12.426], [10.188, 5.199, 8.514], [9.614, 4.097, 7.476], [9.365, 0.68, 10.514], [8.946, 6.193, 8.798], [3.477, 3.138, 6.44], [3.223, 6.45, 12.434], [4.702, 2.614, 8.521], [4.707, 0.458, 14.644], [9.138, 3.484, 15.785], [4.42, 3.164, 9.982], [4.295, 1.884, 7.137], [7.135, 3.981, 10.784], [2.595, 9.152, 6.091], [4.532, 5.652, 7.451], [8.241, 4.316, 5.143], [0.747, 9.041, 8.01], [2.909, 3.752, 10.001], [1.931, 7.534, 12.052], [8.105, 8.072, 10.56], [0.626, 7.139, 12.877], [8.18, 1.117, 6.105], [0.695, 7.567, 5.732], [9.844, 1.242, 8.114], [0.072, 10.287, 5.911], [0.232, 5.026, 5.262], [1.508, 10.346, 10.041], [2.716, 5.594, 5.676], [6.854, 4.629, 5.958], [5.634, 1.477, 6.324], [7.288, 1.22, 8.516], [3.079, 0.493, 14.518], [9.772, 1.103, 6.463], [9.444, 0.533, 15.85], [5.046, 8.304, 6.904], [3.22, 8.6, 8.634], [5.656, 4.195, 10.124], [7.745, 6.774, 9.756], [6.85, 6.189, 6.467], [1.755, 8.924, 9.297], [0.929, 5.877, 7.691], [10.278, 2.436, 5.664], [0.46, 0.634, 11.004], [7.044, 1.832, 7.019], [5.373, 9.679, 13.842], [3.038, 3.175, 20.844], [1.455, 9.899, 14.188], [1.789, 6.667, 22.431], [5.892, 4.922, 22.854], [10.032, 10.395, 17.3], [0.903, 10.058, 18.815], [0.643, 4.918, 22.857], [1.79, 3.169, 22.431], [4.656, 3.088, 17.052], [8.287, 3.169, 20.845], [0.531, 8.526, 15.386], [5.289, 6.116, 16.943], [9.701, 8.417, 21.326], [7.039, 3.17, 22.431], [2.416, 10.06, 17.294], [0.984, 3.065, 18.668], [0.645, 8.418, 22.851], [4.452, 8.421, 21.326], [5.566, 10.171, 21.041], [1.95, 4.778, 18.727], [7.056, 6.197, 15.774], [7.118, 2.166, 18.302], [0.645, 1.42, 22.854], [8.286, 6.672, 20.844], [4.579, 1.45, 19.131], [2.518, 5.206, 14.643], [4.443, 7.935, 13.825], [3.086, 4.923, 22.803], [6.038, 6.48, 18.773], [0.315, 6.666, 21.041], [9.952, 4.853, 19.298], [2.71, 8.778, 12.799], [3.652, 8.219, 15.501], [3.373, 8.298, 17.504], [1.909, 8.325, 19.024], [0.317, 3.17, 21.04], [3.036, 10.169, 20.843], [7.482, 7.417, 17.459], [9.702, 4.918, 21.328], [10.321, 6.494, 17.099], [4.588, 5.034, 19.212], [3.411, 1.371, 17.418], [2.342, 6.683, 17.209], [8.336, 1.423, 22.802], [1.788, 10.168, 22.428], [9.412, 8.265, 16.764], [9.781, 1.76, 19.256], [9.89, 8.442, 18.99], [9.702, 1.42, 21.327], [5.894, 1.42, 22.856], [7.038, 6.67, 22.43], [5.528, 3.246, 18.773], [3.087, 8.42, 22.801], [0.896, 6.497, 18.766], [3.086, 1.421, 22.796], [4.871, 8.223, 18.933], [8.333, 4.921, 22.799], [4.452, 4.921, 21.327], [7.066, 4.74, 18.935], [8.337, 8.42, 22.803], [8.286, 10.171, 20.845], [8.565, 3.416, 18.713], [5.566, 3.17, 21.042], [3.037, 6.67, 20.844], [5.895, 8.422, 22.854], [4.931, 0.421, 16.269], [0.313, 10.169, 21.041], [5.968, 6.735, 14.189], [4.454, 1.42, 21.325], [7.04, 10.17, 22.432], [5.566, 6.672, 21.04], [8.516, 8.826, 12.777], [8.718, 7.095, 15.102], [7.804, 4.372, 16.171], [1.892, 1.319, 19.007], [9.984, 3.388, 17.217], [0.392, 6.171, 14.872], [6.925, 10.193, 18.375], [2.11, 2.818, 16.963], [3.279, 4.773, 16.801]]}, "structure_after_r2SCAN": {"cell_angstrom": [10.5, 10.5, 28.0], "elements": "Si O Si O Si O Si Si O O O Si O Si O O O Si O O O O Si O Si O O O O Si O O O O O O Si Si Si Si Si O O O O O Si O O O O O O O O O Si O O O Si Si O O O Si O Si O O Si Si O O Hf Hf O O Hf O Hf O O O O Hf Hf O Hf O Hf O O Hf O O O O O Hf O Hf O O O O Hf O O O O Hf O O Hf O O Hf Hf O O Hf O Hf Hf O Hf O O O Hf O O O Hf O O O O O O Hf Hf O Ra O O O O Dy Ra O Dy", "tags": "010100001111110111111101100110010010111010000111100000100001010011010010121221122121122112221112211121211111221211112211122212121221221222121222111111111", "positions_angstrom": [[3.743, 9.258, 7.241], [1.738, 4.478, 12.134], [0.996, 9.025, 6.399], [4.531, 2.407, 11.307], [5.669, 6.847, 7.407], [3.729, 0.395, 7.454], [1.188, 6.043, 6.08], [9.689, 3.949, 5.848], [8.207, 10.232, 15.23], [0.129, 1.112, 14.703], [9.702, 4.687, 14.282], [8.689, 1.639, 9.272], [1.519, 7.808, 10.365], [1.496, 3.788, 10.68], [6.398, 7.084, 8.832], [7.641, 5.621, 10.841], [5.317, 2.131, 13.898], [2.882, 5.188, 13.02], [0.338, 4.545, 9.85], [6.745, 3.522, 12.212], [4.294, 4.399, 13.025], [1.049, 2.261, 10.936], [3.985, 4.706, 6.201], [8.446, 2.353, 15.292], [5.223, 3.105, 12.625], [5.349, 4.508, 5.275], [6.988, 3.467, 7.109], [8.218, 3.078, 9.978], [0.414, 10.51, 12.366], [10.188, 5.199, 8.514], [9.614, 4.097, 7.476], [9.383, 0.799, 10.498], [8.946, 6.193, 8.798], [3.477, 3.138, 6.44], [3.121, 6.7, 12.317], [4.702, 2.614, 8.521], [4.564, 0.814, 14.482], [8.948, 3.904, 15.408], [4.419, 3.3, 9.925], [4.295, 1.884, 7.137], [7.144, 4.104, 10.721], [2.595, 9.152, 6.091], [4.532, 5.652, 7.451], [8.241, 4.316, 5.143], [0.747, 9.041, 8.01], [2.916, 3.906, 9.889], [1.821, 7.749, 11.942], [8.135, 8.195, 10.428], [0.522, 7.414, 12.774], [8.18, 1.117, 6.105], [0.695, 7.567, 5.732], [9.844, 1.242, 8.114], [0.072, 10.287, 5.911], [0.232, 5.026, 5.262], [1.516, 10.408, 9.99], [2.716, 5.594, 5.676], [6.854, 4.629, 5.958], [5.634, 1.477, 6.324], [7.288, 1.22, 8.516], [2.966, 0.994, 14.257], [9.772, 1.103, 6.463], [9.251, 0.956, 15.487], [5.046, 8.304, 6.904], [3.22, 8.6, 8.634], [5.683, 4.299, 10.009], [7.774, 6.849, 9.726], [6.85, 6.189, 6.467], [1.751, 8.976, 9.265], [0.929, 5.877, 7.691], [10.278, 2.436, 5.664], [0.49, 0.745, 10.939], [7.044, 1.832, 7.019], [5.213, 10.051, 13.656], [2.754, 3.703, 20.457], [1.408, 10.216, 14.122], [1.505, 7.195, 22.044], [5.608, 5.45, 22.468], [9.672, 10.868, 17.002], [0.583, 10.62, 18.445], [0.358, 5.446, 22.47], [1.506, 3.697, 22.044], [4.446, 3.522, 16.69], [8.003, 3.697, 20.458], [0.294, 8.904, 15.201], [5.068, 6.576, 16.578], [9.417, 8.945, 20.94], [6.755, 3.698, 22.044], [2.039, 10.607, 16.848], [0.741, 3.586, 18.353], [0.361, 8.946, 22.464], [4.168, 8.949, 20.939], [5.282, 10.699, 20.654], [1.684, 5.318, 18.444], [6.864, 6.584, 15.464], [6.893, 2.652, 17.969], [0.36, 1.948, 22.467], [8.002, 7.2, 20.457], [4.311, 1.961, 18.785], [2.358, 5.544, 14.505], [4.267, 8.333, 13.566], [2.801, 5.451, 22.416], [5.774, 6.99, 18.402], [0.031, 7.194, 20.654], [9.694, 5.342, 18.928], [2.594, 9.072, 12.537], [3.248, 8.759, 15.121], [3.07, 8.885, 17.16], [1.642, 8.916, 18.667], [0.033, 3.698, 20.653], [2.752, 10.697, 20.456], [7.211, 7.88, 17.117], [9.418, 5.446, 20.941], [10.049, 6.946, 16.858], [4.323, 5.517, 18.813], [3.143, 1.873, 17.081], [2.108, 7.223, 16.907], [8.052, 1.951, 22.415], [1.504, 10.696, 22.041], [9.138, 8.702, 16.453], [9.55, 2.292, 18.876], [9.626, 8.937, 18.675], [9.418, 1.948, 20.94], [5.61, 1.948, 22.469], [6.754, 7.198, 22.043], [5.312, 3.711, 18.408], [2.802, 8.948, 22.414], [0.668, 7.044, 18.465], [2.802, 1.949, 22.409], [4.58, 8.731, 18.564], [8.049, 5.449, 22.412], [4.168, 5.449, 20.94], [6.807, 5.261, 18.576], [8.053, 8.948, 22.416], [8.002, 10.699, 20.458], [8.313, 3.967, 18.238], [5.282, 3.698, 20.655], [2.753, 7.198, 20.457], [5.611, 8.95, 22.466], [4.675, 0.675, 16.119], [0.029, 10.697, 20.654], [5.782, 7.124, 13.91], [4.17, 1.948, 20.938], [6.756, 10.698, 22.045], [5.281, 7.2, 20.652], [8.36, 9.248, 12.6], [8.515, 7.478, 14.84], [7.634, 4.752, 15.974], [1.654, 1.82, 18.654], [9.822, 3.843, 16.818], [0.23, 6.541, 14.716], [6.666, 10.658, 18.015], [1.906, 3.373, 16.686], [3.095, 5.291, 16.631]]}, "notes_on_the_results": {"known_limit": "Where our DFT code holds a lanthanide's 4f shell in the core, it uses pslibrary's PAW files with an added f projector. That projector was set by agreement with VASP, so a repeat in VASP isn't wholly independent. "}, "run_times": ["melt and quench of 2 cells with the learned potential PET-MAD, 64 runs (153 atoms): 2,595 to 5,361 s each on 4 vCPUs (AMD EPYC, Intel Xeon).", "r²SCAN relaxation in our DFT code, 128 runs (153 atoms): 208 to 2,687 s each on 16 vCPUs (AMD EPYC, Intel Xeon).", "HSE06 single point in our DFT code, 4 runs (153 atoms): 413 to 945 s each on 16 vCPUs (AMD EPYC, Intel Xeon)."]}